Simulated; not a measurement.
{"material": "amorphous Cu₅₈Si₂₈P₁₄", "nominal_atomic_percent": {"Cu": 58.0, "P": 14.0, "Si": 28.0}, "how_its_cells_were_made": "The learned potential PET-MAD-S 1.6 cooled 6 melts of about 100 atoms (starting temperature 1100 to 1200 K) at 12 to 13 K/ps, with its pressure corrected to DFT's, to 45% of their starting temperature, and then to 300 K in a few ps. VASP, in r²SCAN at one k-point, without spin, then relaxed each glass's atoms and volume at 0 K. So fast a quench leaves more disorder than a real glass has, and the composition may really crystallise or unmix.", "cells": 6, "density": {"method": "The volume that VASP's r²SCAN gave after the learned potential's quench.", "known_error": "Against 31 measured amorphous metals it was 3% high on average, and its root-mean-square error in a change was 9%.", "g_per_cm3": 5.8}, "resistivity": {"method": "Calculated by the Kubo–Greenwood formula, in r²SCAN without spin, by our plane-wave PAW DFT code, at 500 eV on a shifted 3×3×3 mesh. The formula's delta function is broadened to a half-width of 0.1 eV at 1/e of its height. The cells' conductivities are averaged over the axes and then over the cells. The structure is VASP's relaxed one, with no thermal motion, so the temperature enters only by the Fermi function. Spin–orbit coupling, localisation beyond the cell, and a real sample's impurities, voids and surfaces are left out.", "known_error": "It narrowly missed our bar on 93 measured amorphous metals with under 40% of Mn, Fe and Co. It was about 10% low on average, and the root-mean-square error of the logarithm was 26% (32% among films), against 53% for one constant. By a split made afterwards, the 71 that are based on transition metals give 21% against 28%, with 83% of clearly different pairs in the right order, where our bar is 85%. All ten that measure over 300 µΩ cm came out at 0.4 to 0.7 of that. Only one of the 93 held nitrogen, and none was a boride or phosphide of an early transition metal.", "numerical_tests": "In tests on other cells, a 4×4×4 mesh moved seven resistivities by −2 to +7%. In PBEsol, 200 atoms moved three glasses' by about 1%, and raised a better conductor's by 19%. Our own sum on VASP's matrix elements agreed within 3% in three cells, in r²SCAN and PBEsol.", "cautions": ["Some of these results are doubtful; see the notes after them."], "at_300_k_microohm_cm": 215.0, "its_standard_error_over_the_cells": 20.0, "by_cell_microohm_cm": {"1": 186.0, "2": 246.0, "3": 204.0, "4": 209.0, "5": 189.0, "6": 290.0}, "at_other_broadenings_microohm_cm": {"0.05 eV": 270.0, "0.2 eV": 203.0, "0.4 eV": 190.0}, "notes_on_the_results": {"cautions": ["In cells 1, 3, 4 and 6, the program found no broadening at which the conductivity is level at 300 K.", "Halving or doubling the broadening changes it by over a fifth, so it isn't converged.", "The ten checked alloys that were calculated at over 200 µΩ cm came out at 0.5 to 1.4 of their measured values, and mostly too low."]}}, "thermal_conductivity": {"method": "The electrons' part is from the same Kubo–Greenwood sums, in r²SCAN without spin, by our plane-wave PAW DFT code. The vibrations' part is by the harmonic theory of Allen and Feldman, in r²SCAN without spin, by our plane-wave PAW DFT code. That relaxed the atoms of cells 1 and 2 again, and found the force constants by perturbation theory, at 500 eV and Γ with the levels smeared by 0.2 eV. They were interpolated to 4×4×4 wavevectors, and the theory's delta function was given a standard deviation of 0.56 to 0.58 meV. The structure is frozen at every temperature. Anharmonicity and the long free paths of sound waves are left out.", "known_error": "It failed our check on 17 totals from laboratories, with a root-mean-square error of the logarithm of 44%, against 42% for a guess from one resistivity for all. Without one paper's three Fe–Sn films, whose values are indirect, those are 27 and 39%. By a split made afterwards, the seven non-magnetic ones, all bulk glasses of Zr or Pd, give 9 and 15%, but are too few to judge by. The electrons' part has the resistivity's error. In five non-magnetic glasses the vibrations' part was 0.4 to 0.8 of what the measured total leaves after the Wiedemann–Franz law. Only room temperature was compared.", "total_at_300_k_w_per_m_k": 3.9, "electrons_part_at_300_k_w_per_m_k": 3.43, "their_lorenz_number_v2_per_k2": 2.46e-08, "vibrations_part_at_300_k_w_per_m_k": 0.46, "total_by_temperature_w_per_m_k": {"100 K": 1.49, "150 K": 2.14, "200 K": 2.75, "250 K": 3.33, "300 K": 3.9, "400 K": 5.0, "500 K": 6.1, "600 K": 7.24}}, "thermopower": {"method": "The same Kubo–Greenwood sums, in r²SCAN without spin, by our plane-wave PAW DFT code.", "known_error": "It isn't converged in the mesh or the broadening, and halving or doubling that flipped its sign in about a third of 270 alloys. In three papers' nine glasses, eight of them based on Ca or Ga, its sign was right, and its root-mean-square error was 4 µV/K, against 6 for guessing zero. It didn't follow their changes with composition.", "at_300_k_microvolt_per_k": 0.9, "its_standard_error_over_the_cells": 4.0, "at_other_broadenings_microvolt_per_k": {"0.05 eV": -0.4, "0.2 eV": 3.2}}, "density_of_states": {"method": "Our sums over the same levels, in r²SCAN without spin, by our plane-wave PAW DFT code, each broadened by exp(−x²/s²) with s = 0.15 eV, and counting both spins.", "known_error": "It wasn't checked against measurements. A measured Sommerfeld coefficient is larger than the bare one, by the electrons' coupling to vibrations and spins.", "at_the_fermi_level_per_ev_and_atom": 0.26, "bare_sommerfeld_coefficient_mj_per_k2_and_mole_of_atoms": 0.61, "by_depth_below_the_fermi_level_per_ev_and_atom": {"0.5 eV": 0.32, "1 eV": 0.39, "1.5 eV": 0.45, "2 eV": 0.59, "2.5 eV": 1.18, "3 eV": 2.5, "3.5 eV": 2.34, "4 eV": 2.16, "4.5 eV": 1.75, "5 eV": 1.06, "5.5 eV": 0.68, "6 eV": 0.46, "6.5 eV": 0.36, "7 eV": 0.28, "7.5 eV": 0.14, "8 eV": 0.14}}, "thermodynamics": {"method": "Our harmonic sums over the modes of cells 1 and 2, in r²SCAN without spin, by our plane-wave PAW DFT code, at constant volume and with no part for electrons or spins.", "known_error": "They weren't checked against measurements. They leave out anharmonicity, expansion, the glass transition and the configurational entropy.", "heat_capacity_j_per_g_k": {"100 K": 0.285, "150 K": 0.37, "200 K": 0.418, "250 K": 0.446, "300 K": 0.463, "400 K": 0.482, "500 K": 0.491, "600 K": 0.496}, "vibrational_entropy_at_300_k_j_per_k_and_mole_of_atoms": 31.5, "zero_point_energy_mev_per_atom": 37.3}, "run_times": ["r²SCAN ground state and Kubo–Greenwood sums in our DFT code, 6 runs (100 atoms): 178 to 281 s each on 16 vCPUs (AMD EPYC).", "r²SCAN relaxation, perturbation theory and Allen–Feldman sums in our DFT code, 2 runs (100 atoms): 779 to 808 s each on 16 vCPUs (AMD EPYC)."]}